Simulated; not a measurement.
{"formula": "Tl2(HF2)F", "space_group": "Immm", "property": "Bader charges", "method": {"name": "r²SCAN+rVV10, with Bader's analysis of the density", "program": "our DFT code", "known_error": "In our tests on over 100 crystals, our DFT code's and VASP's mean charges of an element differed by 0.01 e in the median, and by about 0.3 e at most, in perchlorates, where our DFT code's match a calculation with all the electrons."}, "notes": ["A Bader charge is not an oxidation state: in a salt it's usually smaller, and in an alloy it also counts how the atoms share the space.", "Our own script averages the atoms' charges, and gives any maximum of the density on a bond between two like atoms of a non-metal or metalloid to those atoms.", "The values leave out spin–orbit coupling.", "The remaining notes are on the crystal's structure and ground state.", "Without spin–orbit coupling, the gap in r²SCAN+rVV10 of a halide of Tl or Pb is typically about 10% too narrow.", "With spin–orbit coupling a gap in r²SCAN+rVV10 is usually too narrow, so it needn't be nearer the real one than the gap without."], "structure": {"cell": {"a": 4.251, "b": 7.337, "c": 13.845}, "sites": [["Tl", "4g", 0, 0.2345, 0], ["Tl", "4i", 0, 0, 0.2792], ["H", "4j", 0.5, 0, 0.1327], ["F", "4j", 0.5, 0, 0.3868], ["F", "8l", 0, 0.3447, 0.3662]], "relaxed_in": "r²SCAN+rVV10", "starting_structure": "a calculated one from the Alexandria database"}, "values": {"mean_charges_e": {"Tl": 0.86, "H": 0.72, "F": -0.81}, "mean_basin_volumes_Å3": {"Tl": 29.4, "H": 0.9, "F": 15.9}}, "ground_state": {"method": "r²SCAN+rVV10", "program": "our DFT code", "energy_above_hull_meV_per_atom": 30, "magnetic_order": "none"}, "notes_on_the_results": {"notes": ["The remaining notes are on the crystal's structure and ground state.", "The crystal's relaxation began in space group C2/m with 12 atoms in the primitive cell, and ended within 0.03 Å of the higher symmetry of space group Immm."]}, "run_times": {"this_property": ["Our DFT code, r²SCAN+rVV10 single point with Bader charges (12 atoms, 192 k-points): 6 s on 16 vCPUs (AMD EPYC)."]}}